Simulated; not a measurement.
{"formula": "Fe2Rh3Ir3", "space_group": "Pmmm", "property": "orbital make-up of the electronic states", "method": {"name": "r²SCAN, with Löwdin's projections of the states", "program": "our DFT code", "known_error": "In our tests on 61 crystals, our DFT code and VASP agreed within 0.05 eV on a centre and 1 point on a share nine times in ten, but another choice of orbitals often changes a share by 10 to 60% of itself, and typically moves a centre by 0.1 eV, or by 0.3 for an early metal's d and 0.7 for a metal's p."}, "notes": ["Our DFT code projects the states on free atoms' orbitals, made orthogonal by Löwdin's method, and our own script averages over energy, so counts and shares are approximate.", "A shell's centre is the mean energy of the middle 80% of its filled states, over all its element's atoms, and its marks are the means around their 10% and 90% points. Its count includes its share of the bonds, so a formally empty shell has one too.", "Energies are from the Fermi level, and states are counted down to −12 eV. A shell may have gaps between its marks, so its centre is a mean and needn't be a level. Weight in a distant band can pull a mark far out, and the centre too.", "Densities of states are of both spins, and are converged to about 5%, except beside narrow peaks and in dips. Those at the Fermi level are averaged over about 0.1 eV, so beside a steep edge they take in its tail.", "The rest of the states lies in shells that aren't named, such as most elements' outer s, or in no orbital, as between the atoms. Most metals' empty p shells aren't projected on, so their neighbours' counts and shares take in part of that weight.", "These states are calculated without spin–orbit coupling, which would split Ir 5d.", "The remaining notes are on the crystal's structure and ground state.", "r²SCAN puts the magnetic metals Cr, Fe and Co too low in energy beside many of their compounds, so one that has been made can seem unstable, most of all where that element is among its competing phases.", "r²SCAN can give a metal moments that are too large, or that the real one lacks, and can choose the wrong order."], "structure": {"cell": {"a": 3.782, "b": 3.797, "c": 7.576}, "sites": [["Fe", "2q", 0, 0, 0.2496], ["Rh", "1e", 0, 0.5, 0], ["Rh", "2t", 0.5, 0.5, 0.2493], ["Ir", "1b", 0.5, 0, 0], ["Ir", "1d", 0.5, 0, 0.5], ["Ir", "1g", 0, 0.5, 0.5]], "relaxed_in": "r²SCAN", "starting_structure": "a calculated one from the Alexandria database"}, "values": {"filled_shells": {"Fe 3d": {"electrons_per_atom": 6.4, "centre_eV": -3.62, "lower_mark_eV": -5.7, "upper_mark_eV": -1.0}, "Rh 4d": {"electrons_per_atom": 8.2, "centre_eV": -3.03, "lower_mark_eV": -5.7, "upper_mark_eV": -0.7}, "Ir 5d": {"electrons_per_atom": 7.9, "centre_eV": -3.39, "lower_mark_eV": -6.0, "upper_mark_eV": -0.7}}, "states_at_the_fermi_level_per_eV_per_atom": 0.85, "mean_states_per_eV_per_atom_in_ranges_from_the_fermi_level": {"−1.5 to 0 eV": 1.23, "−0.3 to 0 eV": 0.92, "0 to 0.3 eV": 0.9, "0 to 1.5 eV": 1.04}, "shares_at_the_fermi_level_percent": {"Ir 5d": 36, "Rh 4d": 35, "Fe 3d": 16, "the rest": 12}, "states_at_the_fermi_level_per_eV_per_atom_of_its_element": {"Fe 3d": 0.56, "Rh 4d": 0.8, "Ir 5d": 0.82}}, "ground_state": {"method": "r²SCAN", "program": "our DFT code", "energy_above_hull_meV_per_atom": 31, "magnetic_order": "antiferromagnetic"}, "notes_on_the_results": {"notes": ["Within 1.5 eV of the Fermi level the density of states, per eV and atom and averaged over about 0.1 eV, is highest (1.70) at +1.35 eV. Within 1.5 eV of the Fermi level it is lowest (0.61) at +0.40 eV."]}, "run_times": {"this_property": ["Our DFT code, r²SCAN single point with density of states (16 atoms, 324 k-points, 1,700-point k-mesh for the density of states, spin-polarised): 60 s on 16 vCPUs (AMD EPYC)."]}}